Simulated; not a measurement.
{"formula": "GdPdBi", "space_group": "F-43m", "property": "band gap and magnetic moments under pressure", "method": {"name": "r²SCAN+rVV10, from cells of slightly less and more volume with the shape and atoms relaxed, at 0 K", "program": "dft", "known_error": "In our tests of r²SCAN on nine mostly stiff crystals without moments, the gap's dE/d ln V was on average 1.0 eV from the measured one and its dE/dP 7 meV per GPa, though a soft crystal's error per GPa can be many times that, and those tests say nothing of a magnet's slopes."}, "notes": ["The remaining notes are on the crystal's structure and ground state.", "The ground state's two gaps alone don't show whether spin–orbit coupling has inverted the bands.", "Without spin–orbit coupling, the gap in r²SCAN+rVV10 of a compound of Pb, Bi or Po can be far wider than the real one, as it is in PbTe and Bi₂Te₃.", "With spin–orbit coupling a gap in r²SCAN+rVV10 is usually too narrow, unless the bands are inverted, so it needn't be nearer the real one than the gap without.", "r²SCAN+rVV10 can choose the wrong magnetic order, or give one to a crystal that really has none."], "caution": "Some of these results are doubtful; see the notes after them.", "values": {"gap_slope_with_pressure_meV_per_GPa": 1.0, "gap_slope_with_log_volume_eV": -0.09, "least_direct_gap_slope_with_log_volume_eV": -6.31, "log_moment_slope_with_log_volume": 0.03, "hydrostatic_bulk_modulus_GPa": 88.5}, "structure": {"cell": {"a": 6.694}, "sites": [["Gd", "4a", 0, 0, 0], ["Pd", "4c", 0.25, 0.25, 0.25], ["Bi", "4b", 0.5, 0.5, 0.5]], "relaxed_in": "r²SCAN+rVV10", "starting_structure": "a calculated one from the Materials Project"}, "ground_state": {"method": "r²SCAN+rVV10", "program": "dft", "energy_above_hull_meV_per_atom": 0, "band_gap_eV": 0.25, "band_gap_with_spin_orbit_eV": 0.1, "magnetic_order": "antiferromagnetic"}, "notes_on_the_results": {"notes": ["With 1% less and more volume (steps of 0.01 in ln V), and the shape and atoms relaxed, in the same magnetic order, the pressure changes by +0.91 and −0.86 GPa, which is a bulk modulus of 88.5 GPa.", "The r²SCAN+rVV10 gap changes by +1 meV when squeezed and by −1 meV when stretched, so dE/d ln V is −0.09 eV and dE/dP is 1.0 meV per GPa.", "The least direct gap changes by +64 meV when squeezed and by −63 meV when stretched, so its dE/d ln V is −6.31 eV and its dE/dP is 71.3 meV per GPa.", "The integral of the spin density's size, which is 2.45 μB per atom, changes by −0.03% when squeezed and by +0.03% when stretched, so d ln m/d ln V is 0.03.", "A slope of under 1 eV in the volume is within the method's error, so even its sign is unsure.", "Spin–orbit coupling more than halves the gap in r²SCAN+rVV10, so these values, which leave it out, may be far off."]}, "run_times": {"this_property": ["r²SCAN+rVV10 relaxation in a fixed cell, 5 runs (6 atoms, 256 k-points, spin-polarised): from 9 s (1 step) to 15 s (3 steps) on 16 vCPUs (AMD EPYC), summing to 62 s.", "r²SCAN+rVV10 single point with band energies, 3 runs (6 atoms, 256 k-points, bands at 100 k-points, spin-polarised): 19 to 24 s each on 16 vCPUs (AMD EPYC), summing to 65 s.", "Together these used 34 vCPU-minutes."]}}